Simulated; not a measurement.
{"formula": "CsRb2CdF6", "space_group": "P-1", "property": "magnetic ordering temperature, exchange couplings and magnons", "method": {"name": "r²SCAN linear response, with a classical Monte Carlo", "program": "The DFT code and UppASD 6.0.2"}, "notes": ["These values belong to the calculated collinear order, which may well not be the real one, and another order would have others.", "The spins are turned slightly, with all the electrons free to relax, and the energy is mapped on E = −Σ J e·e over pairs of unit vectors, so a positive J favours parallel spins.", "The Curie–Weiss temperature is much rougher than an ordering temperature, and can have the wrong sign where couplings compete.", "A coupling's neighbours are the number of such pairs that an atom of its first site has, on average.", "An element's sites are numbered as they come in the structure.", "The remaining notes are on the crystal's structure and ground state.", "Without a U, r²SCAN can turn an insulating oxide or halide with moments into a metal.", "r²SCAN can give a metal moments that are too large, or that the real one lacks, and can choose the wrong order."], "caution": "Some of these results are doubtful; see the notes after them.", "structure": {"cell": {"a": 6.414, "b": 6.719, "c": 6.812, "alpha": 62.35, "beta": 60.65, "gamma": 61.15}, "sites": [["Cs", "1a", 0, 0, 0], ["Rb", "2i", 0.2205, 0.2643, 0.2771], ["Cd", "1h", 0.5, 0.5, 0.5], ["F", "2i", 0.2242, 0.6497, 0.3327], ["F", "2i", 0.2437, 0.3481, 0.8201], ["F", "2i", 0.3425, 0.812, 0.6073]], "relaxed_in": "r²SCAN", "starting_structure": "a calculated one from the Alexandria database"}, "values": {"curie_temperature_K": 55, "mean_field_temperature_K": 362, "curie_weiss_temperature_K": 355, "model_keeps_the_order": true, "magnon_bandwidth_meV": 1900, "spin_wave_stiffness_meV_Å2": 506, "exchange_stiffness_pJ_per_m": 0.95, "mean_spins_with_what_they_induce_μB": {"Cd": 0.3, "F1": 0.1, "F2": 0.13, "F3": 0.12}, "chief_couplings": [{"pair": "Cd–F2", "distance_Å": 2.13, "neighbours": 2, "J_meV": 40.7}, {"pair": "Cd–F3", "distance_Å": 2.15, "neighbours": 2, "J_meV": 33.5}, {"pair": "Cd–F1", "distance_Å": 2.15, "neighbours": 2, "J_meV": 24.0}, {"pair": "F2–F3", "distance_Å": 3.0, "neighbours": 1, "J_meV": 0.7}, {"pair": "F1–F2", "distance_Å": 3.01, "neighbours": 1, "J_meV": 0.08}, {"pair": "F1–F3", "distance_Å": 3.02, "neighbours": 1, "J_meV": -1.0}, {"pair": "F2–F2", "distance_Å": 3.3, "neighbours": 1, "J_meV": 0.48}, {"pair": "F2–F2", "distance_Å": 4.26, "neighbours": 1, "J_meV": 19.9}, {"pair": "F3–F3", "distance_Å": 4.29, "neighbours": 1, "J_meV": 17.3}, {"pair": "F3–F3", "distance_Å": 5.75, "neighbours": 1, "J_meV": 2.1}, {"pair": "F1–F1", "distance_Å": 4.31, "neighbours": 1, "J_meV": 12.1}, {"pair": "F1–F1", "distance_Å": 5.56, "neighbours": 1, "J_meV": 3.7}, {"pair": "F1–F1", "distance_Å": 9.56, "neighbours": 2, "J_meV": 0.23}, {"pair": "F1–F1", "distance_Å": 9.56, "neighbours": 1, "J_meV": 0.0}]}, "ground_state": {"method": "r²SCAN", "program": "dft", "energy_above_hull_meV_per_atom": 50, "magnetic_order": "ferromagnetic", "kind_of_order_is_decided_in_this_method": false}, "notes_on_the_results": {"notes": ["No d or f shell in it has a moment of over 0.25 μB, so the model takes the atoms with the largest moments for its spins. Such moments needn't act as rigid spins, so its temperatures may be far off.", "An oxide or a halide without a gap is often a false metal, whose couplings can be far from the real crystal's.", "In this calculation it is a metal.", "All of one atom's couplings add up to: Cd +199, F1 +38.8, F2 +64.0, F3 +53.1 meV. The model fades them out between 12 and 24 Å, and each sum is of the faded ones, though the chief couplings are given whole.", "In the model this order is stable against every small turn, so no spiral, canting or other order lies lower.", "Moments this small change their size as they turn, which the model leaves out, so the temperatures may be wrong by a factor of two or more.", "The magnons are from linear spin-wave theory without anisotropy. Their stiffness is the geometric mean of three principal values that run from 330 to 890 meV Å². The higher magnons would be broadened by the electrons' spin flips. The model holds these small moments at a fixed size, so its magnons may be far off.", "The response is on a k-mesh of 448 points, with a smearing of 0.1 eV.", "A metal's distant couplings converge slowly. In our test on 142 metals of up to 16 atoms, by the force theorem, a k-mesh 1.5 times as fine, with the couplings faded out by 36 Å, changed the mean-field temperature by a median 1%. It changed those stiffnesses and magnon speeds that we would give as values by a median 3%, and one in ten by over 14%, and it reversed the order's stability against small turns in 9 of the metals.", "The remaining notes are on the crystal's structure and ground state.", "The magnetic order is undecided, since the lowest states are too close to rank with confidence."]}, "run_times": {"this_property": ["r²SCAN single point (10 atoms, 80 k-points, spin-polarised, light settings): 11 s on 16 vCPUs (Intel Xeon).", "r²SCAN single point with exchange couplings (10 atoms, 448 k-points, spin-polarised): 12 min on 16 vCPUs (Intel Xeon).", "UppASD, classical Heisenberg Monte Carlo temperature scan with the model's ground state and spin waves (7 spins and 6,627 couplings per cell, supercells of some thousands of spins): 7.5 min on 2 vCPUs (AMD EPYC).", "Together these used 3.4 vCPU-hours."]}}